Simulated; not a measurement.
{"material": "amorphous SiO₂/largely crystalline HfO₂ with an oxide layer of 50% Sc and 50% Sr", "family": "dipole layers between amorphous silica and largely crystalline hafnia", "design": {"dopant": "Sr", "codopant": "Sc", "share": 50}, "added_cations_1e14_per_cm2": {"Sc": 3.63, "Sr": 3.63}, "method": "Learned potentials made this structure. NEP89 quenched the two films, and PET-MAD relaxed them, and then, with every mass set to 25 u, melted the middle of the stack at 5000 K, held it at 3200 K for 4.5 ps, cooled it to 1400 K in 9 ps and then to 100 K, and relaxed it. r²SCAN at 500 eV (PAW, Γ point, dipole correction) then relaxed it for up to 12 steps, towards 0.12 eV/Å. Atoms tagged 0 stayed where the potentials put them, and those tagged 2 moved as one body. The undoped stacks' and crystalline oxides' values were calculated beforehand in the DFT code, with the same PAW files. A threshold shift is the vacuum step of a blank, which is the same stack with a layer of HfO₂, less this stack's.", "check_against_measurements": "This method missed its check: for six elements, differences between mean shifts were 0.32 V off, where 0.25 was allowed and predicting no change gives 0.44. That supports a large change's direction, and not its size. The other quantities are unchecked. Measured with Sc alone, in other stacks: −0.05 V for a whole film of its oxide, with fixed charge taken out (Adachi et al., ECS Transactions 11(4), 157, 2007). Measured with Sr alone, in other stacks: the most negative of five caps of unknown dose (Kirsch et al., Applied Physics Letters, 2008), whose shifts were 0.25 to 0.6 V in size (Sivasubramani et al., VLSI Symposium 2007).", "limits": "There is no silicon channel, gate metal or fixed charge, and the layer was put at the interface by hand. The potentials have no explicit long-range electrostatics. PET-MAD's energies favour large dipoles more than r²SCAN's do, so it probably exaggerates differences between layers. The slab's free faces can set its gap. The melt's height is fixed by an assumed volume for each oxide, which the added thickness mostly repeats.", "note": "This is one small glass. Its step scatters from glass to glass by 0.6 to 1.2 V, depending on the layer, so only the mean of many is a prediction. A state's shares are as the DFT code divides it among the atoms, and another division would give other shares.", "zero_of_the_shifts": "The blank only adds HfO₂ to HfO₂, which should shift nothing, yet its vacuum step lies 0.26 ± 0.05 V from that of the stack with no layer, for an unknown cause. So the zero of these shifts is unsure by about that much, and those from the blank were mostly more negative than the measured ones.", "threshold_shift_of_all_cells_V": {"mean": -0.715, "standard_error": 0.079, "cells": 128, "mean_from_the_stack_with_no_layer": -0.45}, "r2SCAN": {"vacuum_step_hafnia_less_silica_eV": -0.997, "slab_gap_eV": 4.408, "highest_filled_state_shares": {"Si": 0.01, "O": 0.92, "Hf": 0.02, "Sc": 0.04, "Sr": 0.01}, "lowest_empty_state_shares": {"Si": 0.0, "O": 0.4, "Hf": 0.6, "Sc": 0.0, "Sr": 0.0}, "threshold_shift_V": -1.405, "largest_force_left_eV_per_angstrom": 0.262, "dopants": {"Sc": {"effective_coordination_number": 4.79, "oxygen_bond_angstrom": 2.061, "share_of_its_oxygens_on_Si": 0.18, "share_of_its_oxygens_on_Hf": 0.71}, "Sr": {"effective_coordination_number": 5.31, "oxygen_bond_angstrom": 2.537, "share_of_its_oxygens_on_Si": 0.68, "share_of_its_oxygens_on_Hf": 0.32}}, "Si_O_Si_bridges": 45, "oxygens_on_one_Si": 7, "O_O_bonds": 0}, "structure_from_the_learned_potentials": {"cell_angstrom": [10.5, 10.5, 29.0], "elements": "Si O O O O O Si Si Si O O Si O O O O Si O Si O O Si Si O O O Si O O Si O O Si Si O Si O Si O O Si Si Si O O O O O Si O O O O O O O O O Si O O O Si O Si O Si O O O Si O Hf Hf Hf O O O O O O O O O O O O Hf Hf Hf O O Hf Hf Hf O Hf Hf O Hf Hf O O O O O Hf O O O Hf Hf O Hf O O O Hf O Hf O O O O O O O O Hf O O O O O O Hf Hf Hf O Hf O O O O O Sc Sr O O O Sr Sr Sc O Sc O O O Sr Sc O O", "tags": "111000101110100101011000000101000111100011001001010100101011011010010101222211222112211111121122212121211122111121112212211112222212212122211122111111111111111111", "positions_angstrom": [[9.397, 5.889, 11.324], [8.991, 5.088, 9.938], [4.544, 10.047, 10.143], [1.648, 9.165, 5.733], [3.771, 7.743, 5.355], [7.476, 1.032, 5.996], [2.935, 2.388, 12.471], [8.667, 5.42, 8.409], [9.123, 9.806, 13.282], [0.033, 3.063, 11.107], [6.213, 3.979, 11.061], [5.131, 8.196, 6.142], [10.165, 6.669, 13.605], [7.151, 5.95, 8.289], [3.136, 3.356, 7.298], [6.52, 6.837, 11.348], [9.757, 3.975, 6.386], [8.252, 5.124, 12.317], [4.71, 3.02, 7.27], [4.124, 2.338, 11.328], [1.893, 4.257, 9.539], [0.182, 9.459, 6.349], [2.316, 7.725, 6.051], [6.136, 0.165, 8.018], [9.752, 8.157, 6.011], [8.655, 4.036, 7.575], [6.038, 0.501, 6.458], [1.912, 9.694, 10.397], [9.465, 2.635, 5.581], [1.139, 4.145, 11.004], [4.958, 1.707, 6.332], [1.26, 6.576, 5.632], [10.224, 6.617, 6.196], [3.384, 9.083, 10.757], [1.905, 1.101, 12.166], [5.394, 2.682, 10.409], [3.087, 10.464, 16.248], [5.891, 5.716, 7.3], [1.317, 1.88, 8.6], [0.708, 3.971, 7.104], [6.034, 10.392, 9.618], [6.577, 5.332, 12.063], [0.189, 0.71, 8.758], [9.818, 6.382, 7.768], [0.094, 9.638, 12.493], [0.458, 9.828, 7.925], [9.933, 0.17, 5.633], [6.405, 1.338, 10.401], [9.016, 1.282, 6.349], [3.367, 2.117, 13.979], [6.062, 6.858, 6.126], [10.301, 0.519, 10.326], [9.345, 1.273, 7.97], [4.539, 5.926, 8.192], [3.561, 7.629, 10.026], [2.402, 7.455, 7.661], [9.007, 7.425, 10.94], [9.585, 5.311, 5.458], [0.936, 0.011, 11.412], [2.273, 3.877, 12.193], [4.741, 8.423, 7.713], [3.341, 8.868, 12.331], [10.17, 7.599, 14.913], [5.104, 2.772, 8.814], [7.557, 8.118, 11.229], [5.697, 9.625, 5.635], [1.774, 3.389, 8.169], [0.525, 5.641, 11.403], [5.662, 4.224, 6.7], [5.795, 5.339, 13.436], [3.788, 7.325, 8.468], [7.048, 9.202, 10.106], [4.522, 4.508, 23.205], [8.023, 9.76, 23.224], [6.272, 1.843, 22.109], [8.023, 0.728, 21.831], [9.812, 9.904, 19.906], [8.746, 0.827, 13.345], [6.274, 8.466, 23.593], [4.524, 3.254, 21.621], [8.026, 8.509, 21.638], [1.186, 8.212, 15.078], [6.122, 9.847, 19.401], [6.27, 5.655, 23.638], [6.269, 0.409, 23.645], [6.317, 4.608, 19.632], [6.263, 2.121, 19.938], [2.794, 8.283, 16.314], [4.486, 8.599, 19.575], [6.421, 6.1, 18.19], [8.014, 7.456, 18.121], [4.522, 0.727, 21.823], [9.864, 6.186, 18.17], [1.052, 3.572, 19.483], [4.522, 9.762, 23.22], [1.022, 0.728, 21.824], [1.022, 4.509, 23.211], [8.085, 3.582, 19.498], [4.525, 8.507, 21.637], [6.534, 0.944, 18.2], [8.021, 4.507, 23.209], [0.966, 2.177, 17.954], [2.772, 0.412, 23.641], [8.169, 2.207, 18.001], [9.9, 7.393, 19.875], [4.628, 4.933, 17.792], [2.774, 7.097, 22.118], [9.769, 3.216, 23.584], [9.772, 4.681, 19.728], [5.809, 3.487, 15.498], [4.544, 3.448, 19.409], [1.079, 8.744, 19.496], [9.775, 8.468, 23.594], [8.037, 8.809, 19.519], [0.984, 4.953, 17.94], [4.479, 1.979, 17.871], [8.023, 5.983, 21.825], [9.772, 1.846, 22.113], [6.185, 7.327, 19.932], [9.774, 7.099, 22.119], [2.774, 5.656, 23.638], [2.849, 4.573, 19.661], [8.204, 10.194, 18.004], [8.122, 4.948, 17.812], [2.762, 2.078, 19.898], [2.774, 3.216, 23.576], [1.018, 3.255, 21.627], [9.774, 0.411, 23.645], [2.772, 1.845, 22.107], [8.022, 3.256, 21.624], [6.312, 6.383, 16.145], [9.772, 5.656, 23.639], [1.024, 5.98, 21.825], [6.107, 0.435, 16.398], [1.023, 8.506, 21.637], [9.822, 0.843, 18.468], [1.022, 9.762, 23.22], [6.273, 7.098, 22.117], [6.271, 3.214, 23.578], [2.602, 0.926, 18.042], [9.802, 2.139, 20.013], [9.643, 6.69, 16.151], [4.524, 5.981, 21.82], [2.772, 8.468, 23.591], [4.248, 7.742, 17.794], [2.766, 5.953, 18.163], [8.03, 4.902, 15.232], [7.825, 8.959, 12.594], [2.955, 9.906, 19.341], [5.259, 0.29, 13.967], [2.153, 6.725, 13.305], [8.49, 2.258, 11.519], [4.836, 5.227, 15.576], [4.022, 8.396, 14.806], [4.974, 1.735, 15.416], [3.017, 6.184, 15.941], [0.895, 10.156, 17.95], [2.776, 7.376, 20.017], [6.461, 8.935, 15.151], [3.524, 10.159, 13.95], [1.274, 7.522, 17.888], [9.204, 8.961, 14.703]]}, "structure_after_r2SCAN": {"cell_angstrom": [10.5, 10.5, 29.0], "elements": "Si O O O O O Si Si Si O O Si O O O O Si O Si O O Si Si O O O Si O O Si O O Si Si O Si O Si O O Si Si Si O O O O O Si O O O O O O O O O Si O O O Si O Si O Si O O O Si O Hf Hf Hf O O O O O O O O O O O O Hf Hf Hf O O Hf Hf Hf O Hf Hf O Hf Hf O O O O O Hf O O O Hf Hf O Hf O O O Hf O Hf O O O O O O O O Hf O O O O O O Hf Hf Hf O Hf O O O O O Sc Sr O O O Sr Sr Sc O Sc O O O Sr Sc O O", "tags": "111000101110100101011000000101000111100011001001010100101011011010010101222211222112211111121122212121211122111121112212211112222212212122211122111111111111111111", "positions_angstrom": [[9.541, 6.009, 11.427], [9.051, 5.161, 9.956], [4.612, 10.078, 10.072], [1.648, 9.165, 5.733], [3.771, 7.743, 5.355], [7.476, 1.032, 5.996], [3.042, 2.407, 12.423], [8.667, 5.42, 8.409], [9.362, 9.736, 13.18], [0.05, 3.153, 11.312], [6.275, 4.015, 10.886], [5.131, 8.196, 6.142], [9.93, 6.526, 13.087], [7.151, 5.95, 8.289], [3.136, 3.356, 7.298], [6.593, 6.928, 11.238], [9.757, 3.975, 6.386], [8.177, 5.123, 12.25], [4.71, 3.02, 7.27], [4.205, 2.342, 11.277], [1.937, 4.192, 9.553], [0.182, 9.459, 6.349], [2.316, 7.725, 6.051], [6.136, 0.165, 8.018], [9.752, 8.157, 6.011], [8.655, 4.036, 7.575], [6.038, 0.501, 6.458], [1.977, 9.885, 10.173], [9.465, 2.635, 5.581], [1.192, 4.174, 11.024], [4.958, 1.707, 6.332], [1.26, 6.576, 5.632], [10.224, 6.617, 6.196], [3.383, 9.19, 10.596], [1.978, 1.163, 12.1], [5.465, 2.689, 10.365], [3.552, 10.214, 15.772], [5.891, 5.716, 7.3], [1.317, 1.88, 8.6], [0.708, 3.971, 7.104], [6.11, 10.428, 9.604], [6.588, 5.373, 11.851], [0.189, 0.71, 8.758], [9.818, 6.382, 7.768], [0.272, 9.577, 12.328], [0.458, 9.828, 7.925], [9.933, 0.17, 5.633], [6.484, 1.363, 10.372], [9.016, 1.282, 6.349], [3.61, 2.061, 13.876], [6.062, 6.858, 6.126], [10.317, 0.588, 10.333], [9.345, 1.273, 7.97], [4.539, 5.926, 8.192], [3.551, 7.661, 10.014], [2.402, 7.455, 7.661], [9.103, 7.48, 10.784], [9.585, 5.311, 5.458], [1.039, 0.072, 11.325], [2.393, 3.904, 12.174], [4.741, 8.423, 7.713], [3.245, 8.989, 12.146], [10.492, 7.335, 14.394], [5.104, 2.772, 8.814], [7.687, 8.159, 11.117], [5.697, 9.625, 5.635], [1.774, 3.389, 8.169], [0.688, 5.709, 11.235], [5.662, 4.224, 6.7], [5.471, 5.413, 12.993], [3.788, 7.325, 8.468], [7.151, 9.263, 10.039], [5.113, 4.3, 22.643], [8.613, 9.552, 22.661], [6.863, 1.636, 21.546], [8.613, 0.52, 21.268], [10.382, 9.702, 19.354], [9.021, 0.755, 13.379], [6.864, 8.258, 23.03], [5.114, 3.047, 21.058], [8.617, 8.302, 21.075], [1.562, 7.782, 14.413], [6.681, 9.626, 18.812], [6.861, 5.447, 23.075], [6.86, 0.201, 23.082], [6.899, 4.396, 19.101], [6.85, 1.907, 19.366], [3.152, 8.02, 15.779], [5.045, 8.398, 19.004], [7.029, 5.87, 17.654], [8.618, 7.232, 17.561], [5.113, 0.52, 21.261], [10.454, 5.953, 17.65], [1.638, 3.355, 18.938], [5.112, 9.554, 22.658], [1.612, 0.521, 21.261], [1.613, 4.301, 22.648], [8.668, 3.354, 18.95], [5.115, 8.299, 21.074], [7.131, 0.73, 17.645], [8.611, 4.3, 22.646], [1.548, 1.96, 17.415], [3.363, 0.204, 23.079], [8.757, 1.998, 17.432], [10.47, 7.188, 19.338], [5.204, 4.746, 17.27], [3.364, 6.89, 21.555], [10.359, 3.008, 23.021], [10.354, 4.468, 19.185], [6.404, 3.366, 14.781], [5.127, 3.25, 18.866], [1.638, 8.548, 18.964], [10.366, 8.26, 23.031], [8.611, 8.589, 18.957], [1.587, 4.735, 17.421], [5.028, 1.813, 17.291], [8.614, 5.775, 21.263], [10.362, 1.638, 21.55], [6.752, 7.12, 19.346], [10.364, 6.891, 21.556], [3.365, 5.448, 23.076], [3.438, 4.361, 19.14], [8.772, 9.979, 17.462], [8.693, 4.713, 17.292], [3.351, 1.875, 19.35], [3.364, 3.008, 23.013], [1.608, 3.048, 21.064], [10.364, 0.203, 23.082], [3.363, 1.637, 21.544], [8.612, 3.048, 21.061], [6.862, 6.155, 15.607], [10.363, 5.448, 23.076], [1.614, 5.773, 21.262], [6.648, 0.284, 15.852], [1.613, 8.298, 21.074], [10.395, 0.629, 17.906], [1.613, 9.555, 22.657], [6.864, 6.89, 21.554], [6.862, 3.006, 23.015], [3.169, 0.722, 17.542], [10.383, 1.928, 19.451], [10.224, 6.301, 15.607], [5.114, 5.773, 21.257], [3.363, 8.26, 23.028], [4.722, 7.632, 17.193], [3.342, 5.761, 17.67], [8.632, 4.581, 14.79], [8.001, 8.985, 12.495], [3.512, 9.711, 18.851], [5.556, 0.238, 13.482], [3.097, 6.565, 12.802], [8.528, 2.216, 11.582], [5.318, 5.046, 15.104], [4.374, 8.232, 14.272], [5.516, 1.636, 14.932], [3.506, 5.988, 15.479], [1.47, 9.93, 17.409], [3.354, 7.155, 19.443], [6.72, 8.681, 14.77], [3.801, 10.164, 13.688], [1.771, 7.302, 17.354], [9.573, 8.731, 14.478]]}, "run_times": ["melt and quench of 2 cells with the learned potential PET-MAD, 64 runs (162 atoms): 1,805 to 4,701 s each on 4 vCPUs (AMD EPYC, Intel Xeon).", "r²SCAN relaxation, 128 runs (162 atoms): 118 to 1,779 s each on 16 vCPUs (AMD EPYC, Intel Xeon).", "HSE06 single point, 4 runs (162 atoms): 430 to 992 s each on 16 vCPUs (AMD EPYC, Intel Xeon)."]}